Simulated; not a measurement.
{"formula": "La6Co3Bi", "space_group": "P2_1/m", "property": "magnetic ground state among collinear orders", "method": {"name": "r²SCAN", "program": "dft", "known_error": "On metals of V to Ni other than oxides and halides in our tests, it told rightly whether a magnet has a net moment or is an antiferromagnet in 82 of 96, made strong magnets' net moments 14% too large on average, and gave moments to 13 of 22 that have no magnetic order. Its competing phases and elements may have used any of our builds. Put on one zero, their energies agreed within 0.13 meV per atom in nine of ten, but about one magnetic run in fifty ended in another state."}, "notes": ["The values leave out spin–orbit coupling.", "r²SCAN puts the magnetic metals Cr, Fe and Co too low in energy beside many of their compounds, so one that has been made can seem unstable, most of all where that element is among its competing phases."], "values": {"magnetic_order": "none", "kind_of_order_is_decided_in_this_method": true, "net_moment_μB_per_formula_unit": 0.0}, "structure": {"cell": {"a": 11.569, "b": 4.146, "c": 12.471, "beta": 106.74}, "sites": [["La", "2e", 0.0206, 0.25, 0.3948], ["La", "2e", 0.0972, 0.25, 0.9353], ["La", "2e", 0.3394, 0.25, 0.542], ["La", "2e", 0.5884, 0.25, 0.9141], ["La", "2e", 0.7134, 0.25, 0.2087], ["La", "2e", 0.8019, 0.25, 0.7418], ["Co", "2e", 0.0204, 0.25, 0.1635], ["Co", "2e", 0.344, 0.25, 0.917], ["Co", "2e", 0.8282, 0.25, 0.5105], ["Bi", "2e", 0.4442, 0.25, 0.3113]], "relaxed_in": "r²SCAN", "starting_structure": "a calculated one from the Alexandria database"}, "ground_state": {"method": "r²SCAN", "program": "dft", "energy_above_hull_meV_per_atom": 141}, "notes_on_the_results": {"notes": ["No lower state came from starting with parallel spins."]}}